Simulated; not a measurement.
{"layers_of": "MoCp", "formula": "MoC5H5", "series": "Only the coverage changes.", "abbreviations": {"Cp": "cyclopentadienyl, C5H5"}, "face": "Mo(321)", "about": "Part of a network of reactions for the thermal atomic layer deposition of Mo on itself. The slab was cut from the crystal at rev-vdW-DF2's lattice (a = 3.149 Å), and is 8.2 Å thick, with its lowest 45% of atoms held. It has narrow (110) terraces, between close-packed steps. In rev-vdW-DF2's tests of this slab with Cl, CO and an adatom, a finer k-mesh than the energies' moved an energy of adsorption by up to 0.02 eV (0.9%), a wider cell (where the site was the same) by 0.010 eV (0.5%), and more held layers by 0.007 eV (0.4%), where the percentages are of those energies' mean size.", "method": "Plane-wave PAW DFT in our DFT code. rev-vdW-DF2 made the structures and vibrations, from starts that learned potentials proposed, and r²SCAN+rVV10, optB88-vdW and RPBE are single points on those structures. optB88-vdW is close kin to rev-vdW-DF2, so their agreement shows little. RPBE has no dispersion, so it binds large fragments too weakly, to the slab and to each other. A star marks what is adsorbed. Energies are electronic, with no zero-point energy unless they say so. PET-MAD ran with D3 dispersion. The slab is Mo99, with its lowest 45 atoms held, in a cell of 1.67 nm² by 27.5 Å, with a dipole correction. Its k-mesh is 2×2 shifted for structures and 2×2 shifted for energies, which are extrapolated from a Gaussian smearing of 0.2 eV. Each energy had a search for lower electronic states. rev-vdW-DF2's also tested for a magnet, and the other methods have spin only where it found one. Each layer is the lowest that was found with every copy whole and touching the slab, and with no atom of the slab over about 1.8 Å from its site. It has to repeat with the cell, so an order that doesn't fit is missed. Copies may not come within bonding distance, of about 1.25 single bonds, except by metal, Si or B atoms, or as bare P. Nothing here tests a layer against breaking up, or against a compound of the film. The cell holds only a few copies, and some counts can't pack evenly in it. So where the binding jumps, and by how much, depends on the cell as well as on the ligand. ", "known_errors": ["Against 9 binding energies of H, O and small molecules on Ru, Rh and Ir, derived from measurements, the mean absolute error was 0.33 eV (29% of the mean size) in rev-vdW-DF2, 0.49 (43%) in r²SCAN+rVV10, 0.33 (29%) in optB88-vdW and 0.29 (25%) in RPBE. In rev-vdW-DF2, all of them were too strong. RPBE's error is mostly that of NH₃ and two alkanes, which it binds too weakly or not at all. In rev-vdW-DF2, 7 differences between them of over 0.2 eV (0.61 on average) were 25% off, and 100% had the right sign. So rev-vdW-DF2 missed our pass mark (0.2 eV and 25%, with differences under 50% off and 85% right in sign). Trends between faces are barely tested. No measured case had a halogen, a precursor or a large ligand, or was on Mo or a compound.", "Against the 7 densest layers seen in vacuum on Ru and Rh, the mean absolute error was 0.10 of a layer (17% of the mean size) in rev-vdW-DF2, 0.14 (23%) in r²SCAN+rVV10, 0.10 (17%) in optB88-vdW and 0.08 (14%) in RPBE. Ours end where one more molecule binds by under 30 kT, partly at assumed temperatures, and Cl's and Br's were 56% and 31% too dense in rev-vdW-DF2, though slow sticking may limit the measured ones. Against 2 measured falls of binding with coverage on Ru, the mean absolute error was 0.18 eV (41% of the mean size) in rev-vdW-DF2, 0.15 (34%) in r²SCAN+rVV10, 0.18 (40%) in optB88-vdW and 0.07 (16%) in RPBE. So rev-vdW-DF2 met our pass mark (20% in the layers, and 0.2 eV and 50% in the falls). No measured case was of a large ligand, or on Mo or a compound.", "For 42 random fragments and faces, a search twice as long from another seed differed by 0.010 eV a copy on average over 216 counts (4% of their mean change with coverage), and 0.24 at worst, where no atom of the slab had moved by over 0.8 Å. Where one had, it was 0.037 eV a copy on average over 69 counts (11% of their mean change with coverage), and 0.23 at worst.", "In 54 random cases with no spin in the narrower cells, VASP's r²SCAN+rVV10 gave the changes in a copy's mean energy with coverage within 0.011 eV of this program's on average (2.4% of their mean size), and 0.05 eV at worst."], "search": "At each count the learned potential PET-MAD began 48 to 128 relaxations, of ordered and random arrangements and of changes to the lowest. Another learned potential also ranked the lowest, with short anneals. DFT relaxed up to 4 of each count, and a lower one may exist.", "reaction": "Mo(solid) + 5 CH4(g) → Mo(Cp)* + 7.5 H2(g)", "how_to_read": "A further copy's energy is the mean for those added since the row before. Structures have z from the clean slab's highest atom, and leave out H. Distances between copies leave out H.", "clean_face_in_rev-vdW-DF2": {"sides_Å": [[13.63, 0.0], [-6.0, 12.24]], "repeats_of_its_smallest_cell": 9, "work_function_eV": 4.46, "highest_atoms_Å": "Mo -0.88 3.43 -2.32; Mo 1.48 4.79 -2.32; Mo -2.70 10.23 -2.32; Mo 3.84 6.15 -2.32; Mo -0.34 11.59 -2.32; Mo 6.21 7.51 -2.32; Mo 8.02 0.71 -2.32; Mo 8.57 8.87 -2.32; Mo 10.39 2.07 -2.32; Mo 10.74 5.07 -1.45; Mo -0.53 6.43 -1.45; Mo -4.72 11.87 -1.45; Mo 1.83 7.79 -1.45; Mo 3.65 0.98 -1.45; Mo 4.19 9.15 -1.45; Mo 6.01 2.35 -1.45; Mo 6.55 10.51 -1.45; Mo 8.37 3.70 -1.45; Mo 12.88 1.24 -0.74; Mo 1.61 2.60 -0.74; Mo -2.57 8.04 -0.74; Mo 3.98 3.96 -0.74; Mo -0.21 9.40 -0.74; Mo 6.34 5.32 -0.74; Mo 2.16 10.76 -0.74; Mo 8.70 6.68 -0.74; Mo 4.52 12.12 -0.74; Mo -0.36 4.25 0.00; Mo 2.00 5.61 0.00; Mo -2.18 11.05 0.00; Mo 4.36 6.97 0.00; Mo 6.18 0.16 0.00; Mo 6.73 8.33 0.00; Mo 8.55 1.52 0.00; Mo -4.54 9.69 0.00; Mo 10.91 2.89 0.00"}, "layers": [{"copies": 1, "per_nm²": 0.6, "each_further_copy_eV": {"rev-vdW-DF2": 3.78, "r²SCAN+rVV10": 4.33, "optB88-vdW": 3.76, "RPBE": 5.15, "range": "1.39 eV, 33% of their mean size (0.57 eV without RPBE)", "signs": "agree"}, "in_rev-vdW-DF2": {"copies_by_their_bonds": {"Mo to 6 Mo": 1}, "bonds_to_the_slab_Å": {"Mo–Mo": "2.52 to 3.05"}, "mean_bader_charge_e": -0.04, "work_function_eV": 4.23, "largest_move_of_a_slab_atom_Å": 0.11, "structure_Å": "Mo 6.99 11.18 0.82; C 8.07 12.06 2.77; C 6.75 12.58 2.75; C 5.84 11.48 2.84; C 6.60 10.28 2.94; C 7.99 10.64 2.89"}}, {"copies": 2, "per_nm²": 1.2, "each_further_copy_eV": {"rev-vdW-DF2": 3.41, "r²SCAN+rVV10": 3.9, "optB88-vdW": 3.5, "RPBE": 5.25, "range": "1.84 eV, 46% of their mean size (0.49 eV without RPBE)", "signs": "agree"}, "mean_of_all_copies_eV": {"rev-vdW-DF2": 3.6, "r²SCAN+rVV10": 4.11, "optB88-vdW": 3.63, "RPBE": 5.2}, "in_rev-vdW-DF2": {"copies_by_their_bonds": {"C to 1 Mo (×2); H to 1 Mo; Mo to 6 Mo": 1, "Mo to 6 Mo": 1}, "bonds_to_the_slab_Å": {"C–Mo": "2.48 to 2.68", "H–Mo": "2.15", "Mo–Mo": "2.63 to 3.18"}, "to_the_nearest_other_copy_Å": "2.85", "contacts_of_bonding_length_between_copies": {"Mo–Mo": 1}, "mean_bader_charge_e": -0.15, "work_function_eV": 3.95, "largest_move_of_a_slab_atom_Å": 0.16, "structure_Å": "Mo 8.88 4.47 0.91; C 8.48 4.56 3.33; C 7.38 5.16 2.66; C 6.80 4.18 1.80; C 7.56 2.94 1.96; C 8.58 3.20 2.93; Mo -2.28 5.90 0.97; C -0.74 5.55 2.71; C -0.59 6.91 2.32; C -1.81 7.59 2.60; C -2.71 6.66 3.18; C -2.06 5.40 3.26"}}, {"copies": 3, "per_nm²": 1.8, "each_further_copy_eV": {"rev-vdW-DF2": 3.8, "r²SCAN+rVV10": 4.34, "optB88-vdW": 3.76, "RPBE": 5.23, "range": "1.47 eV, 34% of their mean size (0.58 eV without RPBE)", "signs": "agree"}, "mean_of_all_copies_eV": {"rev-vdW-DF2": 3.66, "r²SCAN+rVV10": 4.19, "optB88-vdW": 3.67, "RPBE": 5.21}, "in_rev-vdW-DF2": {"copies_by_their_bonds": {"Mo to 6 Mo": 2, "C to 1 Mo (×2); Mo to 6 Mo": 1}, "bonds_to_the_slab_Å": {"C–Mo": "2.52 to 2.64", "Mo–Mo": "2.52 to 3.16"}, "to_the_nearest_other_copy_Å": "2.85 to 4.55", "contacts_of_bonding_length_between_copies": {"Mo–Mo": 1}, "mean_bader_charge_e": -0.14, "work_function_eV": 3.86, "largest_move_of_a_slab_atom_Å": 0.16, "structure_Å": "Mo 2.32 8.56 0.92; C 0.83 9.29 2.65; C 0.23 8.32 1.78; C 0.94 7.07 1.96; C 1.96 7.30 2.94; C 1.90 8.66 3.34; Mo 4.81 9.97 0.98; C 5.03 9.46 3.27; C 6.34 9.60 2.72; C 6.50 10.97 2.33; C 5.29 11.66 2.61; C 4.38 10.73 3.19; Mo 4.05 1.66 0.83; C 3.69 3.05 2.75; C 2.89 1.88 2.86; C 3.77 0.76 2.96; C 5.11 1.25 2.89; C 5.05 2.67 2.76"}}, {"copies": 4, "per_nm²": 2.4, "each_further_copy_eV": {"rev-vdW-DF2": 3.55, "r²SCAN+rVV10": 4.05, "optB88-vdW": 3.61, "RPBE": 5.46, "range": "1.91 eV, 46% of their mean size (0.50 eV without RPBE)", "signs": "agree"}, "mean_of_all_copies_eV": {"rev-vdW-DF2": 3.63, "r²SCAN+rVV10": 4.16, "optB88-vdW": 3.66, "RPBE": 5.27}, "in_rev-vdW-DF2": {"copies_by_their_bonds": {"Mo to 6 Mo": 2, "C to 1 Mo (×2); Mo to 6 Mo": 1, "C to 1 Mo (×2); H to 1 Mo; Mo to 6 Mo": 1}, "bonds_to_the_slab_Å": {"C–Mo": "2.51 to 2.69", "H–Mo": "2.16", "Mo–Mo": "2.64 to 3.17"}, "to_the_nearest_other_copy_Å": "2.85", "contacts_of_bonding_length_between_copies": {"Mo–Mo": 2}, "mean_bader_charge_e": -0.19, "work_function_eV": 3.68, "largest_move_of_a_slab_atom_Å": 0.17, "structure_Å": "Mo 8.85 4.49 0.92; C 8.44 4.61 3.34; C 7.38 5.26 2.65; C 6.75 4.30 1.78; C 7.45 3.03 1.97; C 8.47 3.25 2.95; Mo -2.29 5.88 0.98; C -0.76 5.51 2.73; C -0.58 6.87 2.32; C -1.79 7.57 2.60; C -2.71 6.66 3.19; C -2.07 5.38 3.28; Mo 4.67 9.92 0.93; C 3.18 10.61 2.68; C 2.59 9.65 1.81; C 3.33 8.40 1.97; C 4.35 8.64 2.94; C 4.27 10.00 3.35; Mo -6.50 11.34 0.97; C -6.28 10.87 3.28; C -4.96 11.05 2.74; C -4.84 12.41 2.33; C -6.08 13.06 2.59; C -6.96 12.11 3.18"}}, {"copies": 5, "per_nm²": 3.0, "each_further_copy_eV": {"rev-vdW-DF2": 4.73, "r²SCAN+rVV10": 5.25, "optB88-vdW": 4.74, "RPBE": 6.73, "range": "2.00 eV, 37% of their mean size (0.52 eV without RPBE)", "signs": "agree"}, "mean_of_all_copies_eV": {"rev-vdW-DF2": 3.85, "r²SCAN+rVV10": 4.38, "optB88-vdW": 3.87, "RPBE": 5.57}, "in_rev-vdW-DF2": {"copies_by_their_bonds": {"Mo to 6 Mo": 3, "C to 1 Mo (×2); H to 1 Mo (×2); Mo to 6 Mo": 1, "C to 1 Mo (×2); Mo to 6 Mo": 1}, "bonds_to_the_slab_Å": {"C–Mo": "2.44 to 2.55", "H–Mo": "2.10 to 2.11", "Mo–Mo": "2.58 to 3.20"}, "to_the_nearest_other_copy_Å": "2.74 to 2.93", "contacts_of_bonding_length_between_copies": {"Mo–Mo": 2}, "mean_bader_charge_e": -0.2, "work_function_eV": 3.66, "largest_move_of_a_slab_atom_Å": 0.19, "structure_Å": "Mo 9.01 4.58 0.89; C 8.51 4.72 3.29; C 7.47 5.34 2.55; C 6.93 4.37 1.64; C 7.65 3.11 1.86; C 8.61 3.36 2.91; Mo -2.21 5.92 0.97; C -0.70 5.53 2.74; C -0.48 6.87 2.32; C -1.66 7.62 2.57; C -2.61 6.74 3.17; C -2.02 5.45 3.29; Mo 4.15 1.74 0.93; C 4.97 1.25 3.18; C 5.01 2.67 3.14; C 3.70 3.15 2.91; C 2.83 2.04 2.87; C 3.61 0.85 3.05; Mo 4.58 9.88 0.93; C 2.48 9.68 1.70; C 3.16 8.40 1.89; C 4.12 8.58 2.94; C 4.06 9.92 3.38; C 3.06 10.60 2.64; Mo -6.66 11.22 0.95; C -6.52 10.61 3.25; C -5.22 10.74 2.69; C -5.06 12.10 2.30; C -6.24 12.81 2.63; C -7.15 11.88 3.21"}}, {"copies": 6, "per_nm²": 3.6, "each_further_copy_eV": {"rev-vdW-DF2": 5.44, "r²SCAN+rVV10": 6.02, "optB88-vdW": 5.54, "RPBE": 7.82, "range": "2.38 eV, 38% of their mean size (0.58 eV without RPBE)", "signs": "agree"}, "mean_of_all_copies_eV": {"rev-vdW-DF2": 4.12, "r²SCAN+rVV10": 4.65, "optB88-vdW": 4.15, "RPBE": 5.94}, "in_rev-vdW-DF2": {"copies_by_their_bonds": {"Mo to 6 Mo": 2, "C to 2 Mo; H to 1 Mo; Mo to 6 Mo": 1, "C to 1 Mo (×3); C to 3 Mo; Mo to 6 Mo": 1, "C to 1 Mo (×2); H to 1 Mo (×2); Mo to 6 Mo": 1, "Mo to 4 Mo": 1}, "bonds_to_the_slab_Å": {"C–Mo": "2.14 to 2.67", "H–Mo": "1.94 to 2.12", "Mo–Mo": "2.53 to 3.20"}, "to_the_nearest_other_copy_Å": "2.63 to 3.23", "contacts_of_bonding_length_between_copies": {"Mo–Mo": 4}, "mean_bader_charge_e": -0.32, "work_function_eV": 3.55, "largest_move_of_a_slab_atom_Å": 0.2, "structure_Å": "Mo 9.11 4.51 0.91; C 11.33 4.76 1.70; C 10.54 6.00 1.86; C 9.55 5.81 2.87; C 9.63 4.46 3.30; C 10.71 3.82 2.62; Mo 6.59 3.13 0.97; C 7.87 -0.42 1.75; C 8.80 0.67 2.11; C 7.95 1.79 2.52; C 6.57 1.33 2.61; C 6.54 -0.10 2.28; Mo 6.88 11.08 0.85; C 7.54 11.74 3.11; C 6.16 12.03 2.97; C 5.47 10.81 2.71; C 6.44 9.76 2.69; C 7.73 10.34 2.94; Mo 0.07 7.19 0.85; C 1.13 6.84 2.94; C 1.49 8.14 2.48; C 0.30 8.91 2.40; C -0.79 8.12 2.86; C -0.28 6.83 3.19; Mo 4.02 1.87 1.01; C 2.42 2.44 2.69; C 1.94 1.62 1.60; C 2.60 0.31 1.75; C 3.38 0.36 2.95; C 3.29 1.64 3.50; Mo 4.66 4.75 1.71; C 5.04 4.38 4.04; C 6.24 4.86 3.44; C 6.00 6.20 3.02; C 4.65 6.53 3.33; C 4.06 5.40 3.97"}}, {"copies": 7, "per_nm²": 4.2, "each_further_copy_eV": {"rev-vdW-DF2": 5.67, "r²SCAN+rVV10": 6.31, "optB88-vdW": 5.48, "RPBE": 7.77, "range": "2.29 eV, 36% of their mean size (0.83 eV without RPBE)", "signs": "agree"}, "mean_of_all_copies_eV": {"rev-vdW-DF2": 4.34, "r²SCAN+rVV10": 4.89, "optB88-vdW": 4.34, "RPBE": 6.2}, "in_rev-vdW-DF2": {"copies_by_their_bonds": {"C to 1 Mo; H to 1 Mo; Mo to 6 Mo": 2, "Mo to 4 Mo": 1, "C to 1 Mo; C to 2 Mo; H to 1 Mo; Mo to 6 Mo": 1, "C to 1 Mo; Mo to 6 Mo": 1, "C to 1 Mo (×3); C to 2 Mo; Mo to 6 Mo": 1, "C to 1 Mo; H to 1 Mo; Mo to 4 Mo": 1}, "bonds_to_the_slab_Å": {"C–Mo": "2.18 to 2.65", "H–Mo": "1.95 to 2.17", "Mo–Mo": "2.52 to 3.25"}, "to_the_nearest_other_copy_Å": "2.70 to 3.00", "contacts_of_bonding_length_between_copies": {"Mo–Mo": 5}, "mean_bader_charge_e": -0.31, "work_function_eV": 3.57, "largest_move_of_a_slab_atom_Å": 0.26, "structure_Å": "Mo 7.04 11.31 0.80; C 6.85 12.14 3.11; C 5.78 12.62 2.32; C 5.06 11.47 1.82; C 5.68 10.30 2.36; C 6.78 10.73 3.16; Mo 6.58 5.95 1.69; C 5.18 5.64 3.62; C 5.39 7.03 3.47; C 6.79 7.28 3.62; C 7.43 6.03 3.89; C 6.43 5.01 3.88; Mo 8.78 4.57 0.89; C 12.07 4.13 1.98; C 10.66 4.47 2.30; C 10.41 4.01 3.64; C 11.54 3.33 4.10; C 12.56 3.42 3.14; Mo 0.15 7.37 1.07; C 1.07 6.38 3.09; C 2.09 6.87 2.21; C 1.96 8.32 2.16; C 0.86 8.68 2.99; C 0.33 7.48 3.56; Mo 4.02 1.90 0.94; C 2.55 3.13 2.42; C 1.88 2.07 1.71; C 2.40 0.83 2.21; C 3.39 1.13 3.18; C 3.49 2.54 3.30; Mo 6.47 3.17 0.91; C 7.76 -0.15 2.08; C 8.67 0.98 2.31; C 7.83 2.12 2.63; C 6.45 1.69 2.76; C 6.42 0.25 2.41; Mo -2.04 8.93 1.64; C -2.35 9.08 4.09; C -3.19 10.02 3.43; C -4.08 9.28 2.57; C -3.81 7.89 2.76; C -2.74 7.77 3.68"}}, {"copies": 8, "per_nm²": 4.8, "each_further_copy_eV": {"rev-vdW-DF2": 9.05, "r²SCAN+rVV10": 9.8, "optB88-vdW": 8.92, "RPBE": 10.84, "range": "1.92 eV, 20% of their mean size (0.88 eV without RPBE)", "signs": "agree"}, "mean_of_all_copies_eV": {"rev-vdW-DF2": 4.93, "r²SCAN+rVV10": 5.5, "optB88-vdW": 4.91, "RPBE": 6.78}, "in_rev-vdW-DF2": {"copies_by_their_bonds": {"C to 1 Mo; H to 1 Mo; Mo to 6 Mo": 3, "C to 1 Mo; Mo to 5 Mo": 1, "C to 1 Mo (×2); H to 1 Mo (×2); Mo to 6 Mo": 1, "Mo to 2 Mo": 1, "Mo to 4 Mo": 1, "C to 1 Mo; Mo to 3 Mo": 1}, "bonds_to_the_slab_Å": {"C–Mo": "2.20 to 2.69", "H–Mo": "1.99 to 2.15", "Mo–Mo": "2.41 to 3.42"}, "to_the_nearest_other_copy_Å": "2.24 to 3.13", "contacts_of_bonding_length_between_copies": {"Mo–Mo": 7, "C–Mo": 3, "H–Mo": 1}, "mean_bader_charge_e": -0.23, "work_function_eV": 3.67, "largest_move_of_a_slab_atom_Å": 0.16, "structure_Å": "Mo 4.66 10.06 1.00; C 4.62 9.64 3.33; C 3.36 10.18 2.97; C 2.74 9.30 2.04; C 3.64 8.19 1.82; C 4.80 8.41 2.66; Mo -0.45 6.87 1.22; C -1.16 7.42 3.46; C -2.09 8.03 2.61; C -2.69 7.04 1.78; C -2.14 5.76 2.15; C -1.17 6.00 3.21; Mo 6.38 3.10 1.02; C 7.64 4.59 2.37; C 6.48 5.20 1.79; C 5.32 4.64 2.43; C 5.78 3.67 3.36; C 7.20 3.65 3.33; Mo 1.81 0.50 0.92; C 2.67 1.90 2.45; C 1.82 2.70 1.56; C 0.76 3.40 2.35; C 0.89 2.76 3.68; C 1.97 1.93 3.75; Mo 7.07 11.40 1.03; C 8.15 8.65 3.18; C 8.64 9.73 2.37; C 8.37 10.96 3.10; C 7.72 10.59 4.31; C 7.59 9.18 4.34; Mo 1.36 5.55 2.47; C 1.55 5.13 5.46; C 2.68 4.98 4.62; C 2.96 6.24 4.02; C 1.92 7.14 4.43; C 1.10 6.45 5.37; Mo 10.97 0.75 1.70; C 10.08 2.44 3.14; C 9.61 1.18 3.60; C 10.73 0.44 4.07; C 11.90 1.22 3.87; C 11.48 2.47 3.32; Mo -1.51 12.93 1.91; C 0.34 11.82 2.54; C 0.10 12.78 3.58; C -1.14 12.45 4.20; C -1.67 11.29 3.57; C -0.74 10.87 2.56"}}, {"copies": 9, "per_nm²": 5.4, "each_further_copy_eV": {"rev-vdW-DF2": 14.36, "r²SCAN+rVV10": 15.32, "optB88-vdW": 14.3, "RPBE": 17.47, "range": "3.17 eV, 21% of their mean size (1.02 eV without RPBE)", "signs": "agree"}, "mean_of_all_copies_eV": {"rev-vdW-DF2": 5.98, "r²SCAN+rVV10": 6.59, "optB88-vdW": 5.96, "RPBE": 7.97}, "in_rev-vdW-DF2": {"copies_by_their_bonds": {"Mo to 3 Mo": 3, "C to 1 Mo; H to 1 Mo; Mo to 5 Mo": 3, "C to 1 Mo; Mo to 3 Mo": 3}, "bonds_to_the_slab_Å": {"C–Mo": "2.32 to 2.60", "H–Mo": "1.97", "Mo–Mo": "2.44 to 3.46"}, "to_the_nearest_other_copy_Å": "2.21 to 2.31", "contacts_of_bonding_length_between_copies": {"H–Mo": 9, "C–Mo": 6, "Mo–Mo": 3}, "mean_bader_charge_e": -0.24, "work_function_eV": 3.34, "largest_move_of_a_slab_atom_Å": 0.32, "structure_Å": "Mo 12.39 3.10 2.34; C 11.95 5.22 3.07; C 10.73 4.52 2.77; C 10.58 3.46 3.71; C 11.71 3.49 4.59; C 12.55 4.55 4.19; Mo 5.81 2.74 0.89; C 7.31 3.20 3.51; C 7.70 3.30 2.11; C 7.01 4.46 1.57; C 6.19 5.01 2.65; C 6.38 4.18 3.80; Mo -0.74 6.82 0.89; C 0.77 7.28 3.51; C 1.15 7.39 2.11; C 0.46 8.54 1.57; C -0.35 9.09 2.65; C -0.16 8.26 3.80; Mo 6.35 10.90 0.89; C 7.86 11.36 3.51; C 8.24 11.47 2.11; C 7.55 12.62 1.57; C 6.74 13.18 2.65; C 6.92 12.34 3.80; Mo -0.70 11.26 2.34; C -1.14 13.39 3.06; C -2.36 12.68 2.76; C -2.50 11.63 3.71; C -1.38 11.65 4.58; C -0.54 12.72 4.18; Mo 3.07 3.19 1.30; C 1.80 4.39 2.64; C 2.89 4.28 3.56; C 2.76 3.05 4.26; C 1.66 2.36 3.76; C 1.03 3.15 2.76; Mo 3.61 11.35 1.30; C 2.35 12.55 2.64; C 3.44 12.44 3.57; C 3.31 11.22 4.27; C 2.20 10.52 3.77; C 1.57 11.31 2.76; Mo 5.85 7.18 2.34; C 5.41 9.31 3.07; C 4.18 8.60 2.77; C 4.04 7.54 3.71; C 5.17 7.57 4.59; C 6.00 8.64 4.19; Mo 10.16 7.27 1.30; C 8.89 8.47 2.64; C 9.98 8.36 3.56; C 9.85 7.13 4.26; C 8.75 6.44 3.76; C 8.12 7.23 2.76"}}], "denser_layers": "The search stopped once further copies bound over 3.5 eV more weakly than a lone one on PET-MAD. Beyond 7 in the cell further copies bind over 3.5 eV more weakly than a lone one in rev-vdW-DF2, so those rows are forced packings. A real layer may saturate well before that.", "lower_structures": ["In rev-vdW-DF2, with 5 in the cell, a start in which a copy broke up ended 0.47 eV a cell lower, so that layer is at best metastable.", "In rev-vdW-DF2, with 9 in the cell, a start in which a copy broke up ended 6.98 eV a cell lower, so that layer is at best metastable."], "whether_the_methods_agree_on_further_copies": {"margin_eV": 0.05, "on_each_member's_sign": {"agree": 9, "disagree": 0}, "on_each_pair's_order": {"agree": 30, "disagree": 4, "too_close_to_tell": 2}}, "run_times": ["a search for a fragment's layers with the learned potential PET-MAD (198 atoms): 6,790 s on 16 vCPUs (AMD EPYC).", "anneals by molecular dynamics, and relaxations with a learned potential, and not DFT, 9 runs (110 to 198 atoms): 93 to 154 s each on one shared H100.", "relaxations with a learned potential, and not DFT, 9 runs (110 to 198 atoms): 2 to 5 s each on one shared H100.", "rev-vdW-DF2 relaxation of a slab in our DFT code, 35 runs (99 to 198 atoms): 82 to 2,637 s each on 16 vCPUs (AMD EPYC).", "rev-vdW-DF2 single point on a slab in our DFT code, with a search for lower electronic states, 11 runs (99 to 198 atoms): 55 to 1,225 s each on 16 vCPUs (AMD EPYC).", "r²SCAN+rVV10 single point on a slab in our DFT code, with a search for lower electronic states, 10 runs (99 to 198 atoms): 239 to 533 s each on 16 vCPUs (AMD EPYC).", "optB88-vdW single point on a slab in our DFT code, with a search for lower electronic states, 10 runs (99 to 198 atoms): 65 to 153 s each on 16 vCPUs (AMD EPYC, Intel Xeon).", "RPBE single point on a slab in our DFT code, with a search for lower electronic states, 10 runs (99 to 198 atoms): 40 to 117 s each on 16 vCPUs (AMD EPYC)."]}